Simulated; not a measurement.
{"formula": "Rb2Pu2SnSe6", "space_group": "C2/m", "property": "orbital make-up of the electronic states", "method": {"name": "r²SCAN+rVV10, with Löwdin's projections of the states", "program": "our DFT code", "known_error": "In our tests on 61 crystals, our DFT code and VASP agreed within 0.05 eV on a centre and 1 point on a share nine times in ten, but another choice of orbitals often changes a share by 10 to 60% of itself, and typically moves a centre by 0.1 eV, or by 0.3 for an early metal's d and 0.7 for a metal's p."}, "notes": ["Our DFT code projects the states on free atoms' orbitals, made orthogonal by Löwdin's method, and our own script averages over energy, so counts and shares are approximate.", "A shell's centre is the mean energy of the middle 80% of its filled states, over all its element's atoms, and its marks are the means around their 10% and 90% points. Its count includes its share of the bonds, so a formally empty shell has one too.", "In reality the 5f states of Pu are much changed by spin–orbit coupling and by correlation, which are left out, so their figures are only a rough guide.", "Densities of states are of both spins, and are converged to about 5%, except beside narrow peaks and in dips. Those at the Fermi level are averaged over about 0.1 eV, so beside a steep edge they take in its tail.", "The empty d shell of Rb isn't projected on, though those of Ca, Sr and Ba are. So the other atoms' figures take in part of that weight, and can read up to about a fifth higher than they would beside one of those three.", "The rest of the states lies in shells that aren't named, such as most elements' outer s, or in no orbital, as between the atoms. Most metals' empty p shells aren't projected on, so their neighbours' counts and shares take in part of that weight.", "The d shell of Pu is wide enough to take in part of the neighbours' states, so its weight in the filled states and at the Fermi level can be too high.", "These states are calculated without spin–orbit coupling, which would split Rb 4p, Se 4p and Sn 5p.", "The remaining notes are on the crystal's structure and ground state.", "A partly filled 5f shell has several states in r²SCAN, and a calculation can end in one that is up to 0.1 eV per atom above the lowest, with another gap and another ranking of the magnetic orders.", "r²SCAN puts the filled 5f levels of plutonium too high and the empty ones too low, which can close a gap, and then makes its magnetic order unreliable.", "r²SCAN+rVV10 can give a metal moments that are too large, or that the real one lacks, and can choose the wrong order."], "caution": "The crystal's structure or ground state is in some doubt; see the notes after the results.", "values": {"filled_shells": {"Rb 4p": {"electrons_per_atom": 6.0, "centre_eV": -11.51, "lower_mark_eV": -11.8, "upper_mark_eV": -11.4}, "Pu 6d": {"electrons_per_atom": 2.0, "centre_eV": null, "lower_mark_eV": null, "upper_mark_eV": -1.8}, "Pu 5f": {"electrons_per_atom": 5.3, "centre_eV": -0.81, "lower_mark_eV": -2.0, "upper_mark_eV": -0.2}, "Sn 5s": {"electrons_per_atom": 1.3, "centre_eV": -7.92, "lower_mark_eV": -13.3, "upper_mark_eV": -5.4}, "Sn 5p": {"electrons_per_atom": 1.9, "centre_eV": null, "lower_mark_eV": null, "upper_mark_eV": -3.3}, "Se 4p": {"electrons_per_atom": 4.6, "centre_eV": -2.5, "lower_mark_eV": -4.2, "upper_mark_eV": -1.5}}, "states_at_the_fermi_level_per_eV_per_atom": 0.051, "mean_states_per_eV_per_atom_in_ranges_from_the_fermi_level": {"−1.5 to 0 eV": 0.68, "−0.3 to 0 eV": 0.62, "0 to 0.3 eV": 0.12, "0 to 1.5 eV": 0.36}, "shares_at_the_fermi_level_percent": {"Pu 5f": 48, "Se 4p": 28, "Pu 6d": 12, "Sn 5s": 9, "the rest": 3}, "states_at_the_fermi_level_per_eV_per_atom_of_its_element": {"Pu 6d": 0.033, "Pu 5f": 0.13, "Sn 5s": 0.05, "Sn 5p": 0.002, "Se 4p": 0.026}}, "structure": {"cell": {"a": 7.303, "b": 12.413, "c": 8.401, "beta": 107.13}, "sites": [["Rb", "4g", 0, 0.1711, 0], ["Pu", "4h", 0, 0.3322, 0.5], ["Sn", "2c", 0, 0, 0.5], ["Se", "4i", 0.2452, 0, 0.3105], ["Se", "8j", 0.2263, 0.158, 0.694]], "relaxed_in": "r²SCAN+rVV10", "starting_structure": "a calculated one from the Alexandria database"}, "ground_state": {"method": "r²SCAN+rVV10", "program": "our DFT code", "energy_above_hull_meV_per_atom": 59, "magnetic_order": "ferromagnetic", "kind_of_order_is_decided_in_this_method": false}, "notes_on_the_results": {"notes": ["Part of Pu 6d lies far down, among the s bands, which pull its lower mark down to −12.9 eV, and can pull its centre too, which comes out at −4.67 eV, so neither is given as a value.", "Part of Sn 5p lies far down, among the s bands, which pull its lower mark down to −12.8 eV, and can pull its centre too, which comes out at −5.55 eV, so neither is given as a value.", "Energies are from the Fermi level, and states are counted down to −12 eV, or −17 for Rb 4p, Pu 6d, Sn 5s, Sn 5p and Se 4p. A shell may have gaps between its marks, so its centre is a mean and needn't be a level. Weight in a distant band can pull a mark far out, and the centre too.", "Within 1.5 eV of the Fermi level the density of states, per eV and atom and averaged over about 0.1 eV, is highest (1.19) at −0.35 eV. It stays above half of that from −0.62 to −0.18 eV. Within 1.5 eV of the Fermi level it is lowest (0.000) at the upper end of that range.", "The remaining notes are on the crystal's structure and ground state.", "The ground state's moments on plutonium are the spins alone, without the orbital moments that spin–orbit coupling brings. The real moments on plutonium, and their order, may be quite different, or they may vanish.", "The magnetic order is undecided, since the lowest states are too close to rank with confidence.", "The ground state's bands, in r²SCAN+rVV10, touch or overlap only slightly, and that functional can close a real gap."]}, "run_times": {"this_property": ["Our DFT code, r²SCAN+rVV10 single point with density of states (11 atoms, 180 k-points, 968-point k-mesh for the density of states, spin-polarised): 4.6 min on 16 vCPUs (Intel Xeon)."]}}